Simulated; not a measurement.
{"material": "amorphous Ti₀.₉Hf₀.₁O₂ on GaN", "family": "amorphous insulators on GaN and silicon carbide", "design": {"channel": "GaN", "host": "Ti", "guest": "Hf", "share": 0.1, "nitrogen": 0}, "what": "one periodic stack of amorphous Ti₀.₉Hf₀.₁O₂ and GaN(0001), with two interfaces", "formula": "Ga120Hf4Ti33H18N120O83", "method": "Quenched from the melt with the learned potential PET-MAD, and partly relaxed in r²SCAN with the channel's inner planes held. The barriers use this stack's line-up, HSE06 edges for the channel, and dielectric-dependent PBE0 edges for the vibrating glass. The channel is two mirrored halves, whose backs are capped with hydrogen and face each other across a gap.", "check_against_measurements": {"summary": "Barriers for holes were compared with 18 photoemission values from three groups, mostly of simple oxides on GaN. A change of insulator within one group's values was 0.63 eV off, against 1.03 eV for predicting no change, but among the metal oxides alone it was hardly better than predicting no change. Barriers for electrons failed the same check (1.6 eV off, no better than no change), and oxynitrides, the interface's own dipole and the other properties are unchecked.", "properties": {"barrier for holes": {"bar": "missed, with an error in a change of 0.63 eV, where 0.5 was allowed and predicting no change gives 1.03", "least_change_taken_as_resolved": "0.65 eV"}}, "failed": {"barrier for electrons": "an error in a change of 1.63 eV, against a bar of 0.50 and 1.60 for predicting no change"}}, "known_limit": "Against 12 measured cases on GaN and SiC, ten of this method's conduction edges were within about 0.8 eV, as often high as low. MgO's was about 3 eV too low, and that of an oxide of Al and Ti 1.5 eV too high. So a change in the barrier for electrons between insulators was no better than predicting none.", "caveats": ["By our own rule, a cell is partly crystallised if its cations' strongest Bragg peak is over half a perfect crystal's. Glassy ones have 0.15 to 0.4 of it, and some lie between.", "The hybrid's gaps of these glasses can miss those of real films by about 2 eV either way. Silica's is 9.9 eV against a measured 8.9 (Afanas'ev and Stesmans, 2000), and MgO's barriers on GaN are 2.3 eV for holes and 0.1 for electrons, against a measured 1.2 and 2.8 (Supardan and colleagues, 2019)."], "against_photoemission": "This very pair wasn't compared. In the check's TiO₂ on GaN, the insulator's conduction edge over the channel's valence edge is 0.53 eV above one group's measured value, and the barrier for holes is 0.34 eV above one group's measured value. This design may miss by another amount.", "quench_ps": 14.1, "partly_crystallised": false, "strongest_bragg_peak_of_the_cations": 0.266, "barriers_ev": {"electrons": 0.619, "holes": 0.897}, "r2scan_gap_at_one_k_point_ev": 2.208, "largest_force_left_ev_angstrom": 0.093, "structure_from_learned_potential": {"lattice_angstrom": [[9.567, 5.524, 0.0], [-9.567, 5.524, 0.0], [0.0, 0.0, 45.285]], "sites_fractional": [["Ga", 0.9995, 0.5044, 0.6206], ["Ga", 0.1666, 0.8424, 0.6185], ["Ga", 0.9969, 0.0031, 0.6192], ["Ga", 0.1686, 0.3414, 0.6195], ["Ga", 0.3359, 0.6733, 0.6201], ["Ga", 0.3334, 0.1744, 0.6194], ["Ga", 0.4985, 0.5044, 0.6207], ["Ga", 0.665, 0.8405, 0.6213], ["Ga", 0.4981, 0.0073, 0.618], ["Ga", 0.6637, 0.3385, 0.6192], ["Ga", 0.8357, 0.6722, 0.6197], ["Ga", 0.8293, 0.1737, 0.6186], ["N", 0.1675, 0.6729, 0.6067], ["N", 0.3323, 0.0074, 0.6044], ["N", 0.1639, 0.171, 0.6063], ["N", 0.3352, 0.5071, 0.6049], ["N", 0.5005, 0.8399, 0.6055], ["N", 0.499, 0.3401, 0.6049], ["N", 0.6673, 0.6733, 0.6074], ["N", 0.8312, 0.0058, 0.6058], ["N", 0.6636, 0.1729, 0.6042], ["N", 0.8329, 0.504, 0.6059], ["N", 0.9984, 0.8386, 0.6043], ["N", 0.0, 0.3382, 0.6058], ["Ga", 0.1671, 0.6673, 0.5629], ["Ga", 0.3333, 0.0011, 0.5619], ["Ga", 0.1664, 0.1672, 0.5626], ["Ga", 0.334, 0.501, 0.5623], ["Ga", 0.5003, 0.8339, 0.5625], ["Ga", 0.4999, 0.3343, 0.5622], ["Ga", 0.6664, 0.6675, 0.5632], ["Ga", 0.8328, 0.0003, 0.5626], ["Ga", 0.6661, 0.1674, 0.5617], ["Ga", 0.8333, 0.5004, 0.5626], ["Ga", 0.9997, 0.8338, 0.5618], ["Ga", 0.0001, 0.334, 0.5625], ["N", 0.0, 0.5, 0.5481], ["N", 0.1667, 0.8333, 0.5481], ["N", 0.0, 0.0, 0.5481], ["N", 0.1667, 0.3333, 0.5481], ["N", 0.3333, 0.6667, 0.5481], ["N", 0.3333, 0.1667, 0.5481], ["N", 0.5, 0.5, 0.5481], ["N", 0.6667, 0.8333, 0.5481], ["N", 0.5, 0.0, 0.5481], ["N", 0.6667, 0.3333, 0.5481], ["N", 0.8333, 0.6667, 0.5481], ["N", 0.8333, 0.1667, 0.5481], ["Ga", 0.0, 0.5, 0.5049], ["Ga", 0.1667, 0.8333, 0.5049], ["Ga", 0.0, 0.0, 0.5049], ["Ga", 0.1667, 0.3333, 0.5049], ["Ga", 0.3333, 0.6667, 0.5049], ["Ga", 0.3333, 0.1667, 0.5049], ["Ga", 0.5, 0.5, 0.5049], ["Ga", 0.6667, 0.8333, 0.5049], ["Ga", 0.5, 0.0, 0.5049], ["Ga", 0.6667, 0.3333, 0.5049], ["Ga", 0.8333, 0.6667, 0.5049], ["Ga", 0.8333, 0.1667, 0.5049], ["N", 0.1667, 0.6667, 0.4907], ["N", 0.3333, 1.0, 0.4907], ["N", 0.1667, 0.1667, 0.4907], ["N", 0.3333, 0.5, 0.4907], ["N", 0.5, 0.8333, 0.4907], ["N", 0.5, 0.3333, 0.4907], ["N", 0.6667, 0.6667, 0.4907], ["N", 0.8333, 1.0, 0.4907], ["N", 0.6667, 0.1667, 0.4907], ["N", 0.8333, 0.5, 0.4907], ["N", 0.0, 0.8333, 0.4907], ["N", 1.0, 0.3333, 0.4907], ["Ga", 0.1667, 0.6667, 0.4475], ["Ga", 0.3333, 1.0, 0.4475], ["Ga", 0.1667, 0.1667, 0.4475], ["Ga", 0.3333, 0.5, 0.4475], ["Ga", 0.5, 0.8333, 0.4475], ["Ga", 0.5, 0.3333, 0.4475], ["Ga", 0.6667, 0.6667, 0.4475], ["Ga", 0.8333, 1.0, 0.4475], ["Ga", 0.6667, 0.1667, 0.4475], ["Ga", 0.8333, 0.5, 0.4475], ["Ga", 0.0, 0.8333, 0.4475], ["Ga", 1.0, 0.3333, 0.4475], ["N", 0.0, 0.5, 0.4334], ["N", 0.1667, 0.8333, 0.4334], ["N", 0.0, 0.0, 0.4334], ["N", 0.1667, 0.3333, 0.4334], ["N", 0.3333, 0.6667, 0.4334], ["N", 0.3333, 0.1667, 0.4334], ["N", 0.5, 0.5, 0.4334], ["N", 0.6667, 0.8333, 0.4334], ["N", 0.5, 0.0, 0.4334], ["N", 0.6667, 0.3333, 0.4334], ["N", 0.8333, 0.6667, 0.4334], ["N", 0.8333, 0.1667, 0.4334], ["Ga", 0.0, 0.5, 0.3902], ["Ga", 0.1667, 0.8333, 0.3902], ["Ga", 0.0, 0.0, 0.3902], ["Ga", 0.1667, 0.3333, 0.3902], ["Ga", 0.3333, 0.6667, 0.3902], ["Ga", 0.3333, 0.1667, 0.3902], ["Ga", 0.5, 0.5, 0.3902], ["Ga", 0.6667, 0.8333, 0.3902], ["Ga", 0.5, 0.0, 0.3902], ["Ga", 0.6667, 0.3333, 0.3902], ["Ga", 0.8333, 0.6667, 0.3902], ["Ga", 0.8333, 0.1667, 0.3902], ["N", 0.1667, 0.6667, 0.376], ["N", 0.3333, 1.0, 0.376], ["N", 0.1667, 0.1667, 0.376], ["N", 0.3333, 0.5, 0.376], ["N", 0.5, 0.8333, 0.376], ["N", 0.5, 0.3333, 0.376], ["N", 0.6667, 0.6667, 0.376], ["N", 0.8333, 1.0, 0.376], ["N", 0.6667, 0.1667, 0.376], ["N", 0.8333, 0.5, 0.376], ["N", 0.0, 0.8333, 0.376], ["N", 1.0, 0.3333, 0.376], ["H", 0.3333, 1.0, 0.3535], ["H", 0.1667, 0.1667, 0.3535], ["H", 0.3333, 0.5, 0.3535], ["H", 0.5, 0.8333, 0.3535], ["H", 0.6667, 0.6667, 0.3535], ["H", 0.6667, 0.1667, 0.3535], ["H", 0.8333, 0.5, 0.3535], ["H", 0.0, 0.8333, 0.3535], ["H", 1.0, 0.3333, 0.3535], ["Ga", 0.9991, 0.4945, 0.9989], ["Ga", 0.1674, 0.832, 0.006], ["Ga", 0.9999, 0.0025, 0.9993], ["Ga", 0.1651, 0.3302, 0.9979], ["Ga", 0.3369, 0.6735, 0.9998], ["Ga", 0.3301, 0.1668, 0.9986], ["Ga", 0.4993, 0.4974, 0.0002], ["Ga", 0.6644, 0.8327, 0.0004], ["Ga", 0.5044, 0.0028, 0.9999], ["Ga", 0.6668, 0.3319, 0.0028], ["Ga", 0.8285, 0.6618, 0.9993], ["Ga", 0.8335, 0.1666, 0.001], ["N", 0.1641, 0.6636, 0.0141], ["N", 0.3339, 0.0008, 0.0134], ["N", 0.1657, 0.1666, 0.0144], ["N", 0.3315, 0.5011, 0.0121], ["N", 0.5019, 0.8369, 0.0155], ["N", 0.4961, 0.3284, 0.0148], ["N", 0.6649, 0.6659, 0.0144], ["N", 0.8334, 0.9991, 0.0145], ["N", 0.6683, 0.1666, 0.0156], ["N", 0.837, 0.5006, 0.0145], ["N", 0.9981, 0.832, 0.0126], ["N", 0.0017, 0.3315, 0.0144], ["Ga", 0.1662, 0.6645, 0.0577], ["Ga", 0.3352, 0.002, 0.0575], ["Ga", 0.1665, 0.1671, 0.057], ["Ga", 0.3327, 0.4997, 0.0563], ["Ga", 0.5007, 0.834, 0.0577], ["Ga", 0.499, 0.3325, 0.0575], ["Ga", 0.6662, 0.6667, 0.0572], ["Ga", 0.8332, 0.0, 0.0572], ["Ga", 0.6673, 0.1663, 0.0579], ["Ga", 0.8345, 0.5003, 0.0573], ["Ga", 0.9981, 0.8333, 0.0573], ["Ga", 0.0006, 0.3328, 0.0571], ["N", 0.0, 0.5, 0.0715], ["N", 0.1667, 0.8333, 0.0715], ["N", 0.0, 0.0, 0.0715], ["N", 0.1667, 0.3333, 0.0715], ["N", 0.3333, 0.6667, 0.0715], ["N", 0.3333, 0.1667, 0.0715], ["N", 0.5, 0.5, 0.0715], ["N", 0.6667, 0.8333, 0.0715], ["N", 0.5, 0.0, 0.0715], ["N", 0.6667, 0.3333, 0.0715], ["N", 0.8333, 0.6667, 0.0715], ["N", 0.8333, 0.1667, 0.0715], ["Ga", 0.0, 0.5, 0.1147], ["Ga", 0.1667, 0.8333, 0.1147], ["Ga", 0.0, 0.0, 0.1147], ["Ga", 0.1667, 0.3333, 0.1147], ["Ga", 0.3333, 0.6667, 0.1147], ["Ga", 0.3333, 0.1667, 0.1147], ["Ga", 0.5, 0.5, 0.1147], ["Ga", 0.6667, 0.8333, 0.1147], ["Ga", 0.5, 0.0, 0.1147], ["Ga", 0.6667, 0.3333, 0.1147], ["Ga", 0.8333, 0.6667, 0.1147], ["Ga", 0.8333, 0.1667, 0.1147], ["N", 0.1667, 0.6667, 0.1288], ["N", 0.3333, 1.0, 0.1288], ["N", 0.1667, 0.1667, 0.1288], ["N", 0.3333, 0.5, 0.1288], ["N", 0.5, 0.8333, 0.1288], ["N", 0.5, 0.3333, 0.1288], ["N", 0.6667, 0.6667, 0.1288], ["N", 0.8333, 1.0, 0.1288], ["N", 0.6667, 0.1667, 0.1288], ["N", 0.8333, 0.5, 0.1288], ["N", 0.0, 0.8333, 0.1288], ["N", 1.0, 0.3333, 0.1288], ["Ga", 0.1667, 0.6667, 0.1721], ["Ga", 0.3333, 1.0, 0.1721], ["Ga", 0.1667, 0.1667, 0.1721], ["Ga", 0.3333, 0.5, 0.1721], ["Ga", 0.5, 0.8333, 0.1721], ["Ga", 0.5, 0.3333, 0.1721], ["Ga", 0.6667, 0.6667, 0.1721], ["Ga", 0.8333, 1.0, 0.1721], ["Ga", 0.6667, 0.1667, 0.1721], ["Ga", 0.8333, 0.5, 0.1721], ["Ga", 0.0, 0.8333, 0.1721], ["Ga", 1.0, 0.3333, 0.1721], ["N", 0.0, 0.5, 0.1862], ["N", 0.1667, 0.8333, 0.1862], ["N", 0.0, 0.0, 0.1862], ["N", 0.1667, 0.3333, 0.1862], ["N", 0.3333, 0.6667, 0.1862], ["N", 0.3333, 0.1667, 0.1862], ["N", 0.5, 0.5, 0.1862], ["N", 0.6667, 0.8333, 0.1862], ["N", 0.5, 0.0, 0.1862], ["N", 0.6667, 0.3333, 0.1862], ["N", 0.8333, 0.6667, 0.1862], ["N", 0.8333, 0.1667, 0.1862], ["Ga", 0.0, 0.5, 0.2294], ["Ga", 0.1667, 0.8333, 0.2294], ["Ga", 0.0, 0.0, 0.2294], ["Ga", 0.1667, 0.3333, 0.2294], ["Ga", 0.3333, 0.6667, 0.2294], ["Ga", 0.3333, 0.1667, 0.2294], ["Ga", 0.5, 0.5, 0.2294], ["Ga", 0.6667, 0.8333, 0.2294], ["Ga", 0.5, 0.0, 0.2294], ["Ga", 0.6667, 0.3333, 0.2294], ["Ga", 0.8333, 0.6667, 0.2294], ["Ga", 0.8333, 0.1667, 0.2294], ["N", 0.1667, 0.6667, 0.2435], ["N", 0.3333, 1.0, 0.2435], ["N", 0.1667, 0.1667, 0.2435], ["N", 0.3333, 0.5, 0.2435], ["N", 0.5, 0.8333, 0.2435], ["N", 0.5, 0.3333, 0.2435], ["N", 0.6667, 0.6667, 0.2435], ["N", 0.8333, 1.0, 0.2435], ["N", 0.6667, 0.1667, 0.2435], ["N", 0.8333, 0.5, 0.2435], ["N", 0.0, 0.8333, 0.2435], ["N", 1.0, 0.3333, 0.2435], ["H", 0.3333, 1.0, 0.2661], ["H", 0.1667, 0.1667, 0.2661], ["H", 0.3333, 0.5, 0.2661], ["H", 0.5, 0.8333, 0.2661], ["H", 0.6667, 0.6667, 0.2661], ["H", 0.6667, 0.1667, 0.2661], ["H", 0.8333, 0.5, 0.2661], ["H", 0.0, 0.8333, 0.2661], ["H", 1.0, 0.3333, 0.2661], ["O", 0.4831, 0.0111, 0.659], ["Ti", 0.8478, 0.809, 0.7547], ["O", 0.5287, 0.0368, 0.9599], ["O", 0.1783, 0.4773, 0.9062], ["O", 0.1457, 0.8156, 0.8154], ["O", 0.8664, 0.8518, 0.7099], ["O", 0.0499, 0.8481, 0.7514], ["O", 0.6433, 0.4565, 0.7144], ["O", 0.9748, 0.505, 0.7469], ["O", 0.4754, 0.7412, 0.7148], ["O", 0.2002, 0.3816, 0.6592], ["O", 0.5379, 0.9236, 0.771], ["O", 0.2413, 0.7281, 0.7562], ["Ti", 0.466, 0.8667, 0.9359], ["O", 0.2103, 0.0428, 0.852], ["Ti", 0.271, 0.9584, 0.8867], ["O", 0.7446, 0.0958, 0.8628], ["O", 0.6654, 0.8726, 0.6624], ["Ti", 0.4054, 0.168, 0.7853], ["O", 0.7871, 0.6203, 0.7602], ["O", 0.1204, 0.9636, 0.9097], ["Ti", 0.1614, 0.1449, 0.9331], ["O", 0.9902, 0.158, 0.9123], ["O", 0.5097, 0.4654, 0.961], ["Ti", 0.3166, 0.5136, 0.6826], ["Ti", 0.132, 0.5369, 0.7671], ["Ti", 0.5234, 0.368, 0.6857], ["O", 0.6727, 0.784, 0.7571], ["O", 0.8804, 0.6986, 0.6596], ["O", 0.7981, 0.6264, 0.9598], ["O", 0.3805, 0.431, 0.7122], ["Ti", 0.87, 0.3824, 0.8232], ["Ti", 0.6085, 0.1364, 0.8464], ["O", 0.8988, 0.8191, 0.7983], ["Hf", 0.7563, 0.4277, 0.7465], ["O", 0.784, 0.4444, 0.7937], ["O", 0.3496, 0.5702, 0.7657], ["Ti", 0.9654, 0.8153, 0.8897], ["O", 0.655, 0.0086, 0.9172], ["Ti", 0.8334, 0.9706, 0.6864], ["O", 0.461, 0.7083, 0.9107], ["Ti", 0.6475, 0.112, 0.7771], ["O", 0.3473, 0.8876, 0.7047], ["Ti", 0.7442, 0.4798, 0.8793], ["O", 0.9562, 0.0173, 0.7605], ["O", 0.0687, 0.5317, 0.8051], ["Ti", 0.3169, 0.578, 0.8795], ["Ti", 0.6556, 0.4816, 0.9416], ["O", 0.6655, 0.5328, 0.8493], ["Ti", 0.1084, 0.669, 0.8387], ["O", 0.9394, 0.8439, 0.8527], ["Ti", 0.2373, 0.2273, 0.8598], ["O", 0.9767, 0.3657, 0.8521], ["O", 0.6583, 0.3474, 0.909], ["Ti", 0.2051, 0.8354, 0.7325], ["O", 0.9256, 0.1333, 0.7065], ["O", 0.3718, 0.6848, 0.6608], ["O", 0.9871, 0.0072, 0.9587], ["O", 0.0265, 0.4724, 0.9597], ["Hf", 0.8193, 0.9907, 0.9353], ["O", 0.1096, 0.3568, 0.7622], ["O", 0.7604, 0.1973, 0.8112], ["O", 0.348, 0.1898, 0.6602], ["Ti", 0.0121, 0.5136, 0.6994], ["Ti", 0.0433, 0.3629, 0.9328], ["O", 0.5944, 0.2356, 0.7614], ["Ti", 0.4875, 0.4899, 0.8356], ["O", 0.8782, 0.3022, 0.9087], ["O", 0.833, 0.1711, 0.9597], ["O", 0.797, 0.1851, 0.6582], ["O", 0.167, 0.2046, 0.7352], ["O", 0.7143, 0.3246, 0.8528], ["Ti", 0.9723, 0.178, 0.7448], ["O", 0.4909, 0.4927, 0.6616], ["O", 0.1503, 0.3008, 0.9567], ["Ti", 0.3043, 0.3879, 0.7491], ["O", 0.2698, 0.2305, 0.8994], ["Ti", 0.9238, 0.2081, 0.8739], ["O", 0.3432, 0.8971, 0.9155], ["O", 0.6433, 0.0264, 0.7031], ["O", 0.8059, 0.845, 0.904], ["O", 0.3987, 0.3213, 0.7695], ["Ti", 0.4953, 0.7536, 0.7545], ["Hf", 0.6939, 0.2011, 0.9326], ["O", 0.1684, 0.8908, 0.6578], ["O", 0.1716, 0.5106, 0.7076], ["O", 0.055, 0.7054, 0.7053], ["Ti", 0.0083, 0.8284, 0.682], ["O", 0.0549, 0.1717, 0.8547], ["Ti", 0.0804, 0.9342, 0.8215], ["O", 0.9655, 0.9801, 0.6605], ["O", 0.3531, 0.7455, 0.963], ["O", 0.8104, 0.1722, 0.7571], ["O", 0.183, 0.9919, 0.7086], ["O", 0.6761, 0.3334, 0.9625], ["Ti", 0.6859, 0.201, 0.6844], ["O", 0.6461, 0.3343, 0.6601], ["O", 0.6619, 0.8499, 0.9604], ["O", 0.1317, 0.79, 0.874], ["Ti", 0.6139, 0.7075, 0.8953], ["O", 0.5238, 0.6587, 0.8607], ["O", 0.1866, 0.079, 0.7942], ["Ti", 0.3406, 0.0468, 0.6834], ["O", 0.8826, 0.6269, 0.8985], ["O", 0.4011, 0.2997, 0.8314], ["Hf", 0.7769, 0.6143, 0.8084], ["O", 0.4954, 0.1853, 0.7022], ["O", 0.6202, 0.5524, 0.9048], ["Ti", 0.147, 0.0433, 0.7517], ["O", 0.5786, 0.574, 0.8026], ["O", 0.3193, 0.0328, 0.7572], ["O", 0.4597, 0.0643, 0.8705], ["O", 0.2811, 0.1435, 0.9592], ["O", 0.0033, 0.5072, 0.661], ["O", 0.9112, 0.5723, 0.8417], ["O", 0.3057, 0.4327, 0.8568], ["Ti", 0.5001, 0.872, 0.686], ["O", 0.4994, 0.1042, 0.81], ["O", 0.8156, 0.3516, 0.7077], ["O", 0.2577, 0.6609, 0.8544]]}, "structure_after_r2scan": {"lattice_angstrom": [[9.567, 5.524, 0.0], [-9.567, 5.524, 0.0], [0.0, 0.0, 45.285]], "sites_fractional": [["Ga", 0.0015, 0.5029, 0.6206], ["Ga", 0.1681, 0.8402, 0.6184], ["Ga", 0.9986, 0.0007, 0.6192], ["Ga", 0.1698, 0.3395, 0.6194], ["Ga", 0.3376, 0.671, 0.6203], ["Ga", 0.3343, 0.172, 0.6192], ["Ga", 0.5, 0.502, 0.6207], ["Ga", 0.6668, 0.8391, 0.6215], ["Ga", 0.4986, 0.0044, 0.6181], ["Ga", 0.6648, 0.3358, 0.6192], ["Ga", 0.8379, 0.6702, 0.6199], ["Ga", 0.8305, 0.1717, 0.6186], ["N", 0.1695, 0.6713, 0.6066], ["N", 0.3336, 0.0056, 0.6043], ["N", 0.1651, 0.1693, 0.6063], ["N", 0.3368, 0.5054, 0.6049], ["N", 0.5022, 0.838, 0.6056], ["N", 0.5003, 0.3381, 0.6049], ["N", 0.6691, 0.6717, 0.6076], ["N", 0.8329, 0.0042, 0.6059], ["N", 0.6643, 0.1705, 0.6043], ["N", 0.8344, 0.5018, 0.606], ["N", 0.0003, 0.8369, 0.6043], ["N", 0.0013, 0.3365, 0.6058], ["Ga", 0.1674, 0.6672, 0.5629], ["Ga", 0.3335, 0.0009, 0.5619], ["Ga", 0.1665, 0.167, 0.5627], ["Ga", 0.3343, 0.501, 0.5624], ["Ga", 0.5005, 0.8337, 0.5625], ["Ga", 0.5001, 0.3341, 0.5623], ["Ga", 0.6669, 0.6674, 0.5634], ["Ga", 0.8329, 0.0002, 0.5627], ["Ga", 0.6661, 0.1672, 0.5618], ["Ga", 0.8335, 0.5001, 0.5627], ["Ga", 0.9999, 0.8337, 0.5619], ["Ga", 0.0004, 0.3339, 0.5626], ["N", 0.0, 0.5, 0.5481], ["N", 0.1667, 0.8333, 0.5481], ["N", 0.0, 0.0, 0.5481], ["N", 0.1667, 0.3333, 0.5481], ["N", 0.3333, 0.6667, 0.5481], ["N", 0.3333, 0.1667, 0.5481], ["N", 0.5, 0.5, 0.5481], ["N", 0.6667, 0.8333, 0.5481], ["N", 0.5, 0.0, 0.5481], ["N", 0.6667, 0.3333, 0.5481], ["N", 0.8333, 0.6667, 0.5481], ["N", 0.8333, 0.1667, 0.5481], ["Ga", 0.0, 0.5, 0.5049], ["Ga", 0.1667, 0.8333, 0.5049], ["Ga", 0.0, 0.0, 0.5049], ["Ga", 0.1667, 0.3333, 0.5049], ["Ga", 0.3333, 0.6667, 0.5049], ["Ga", 0.3333, 0.1667, 0.5049], ["Ga", 0.5, 0.5, 0.5049], ["Ga", 0.6667, 0.8333, 0.5049], ["Ga", 0.5, 0.0, 0.5049], ["Ga", 0.6667, 0.3333, 0.5049], ["Ga", 0.8333, 0.6667, 0.5049], ["Ga", 0.8333, 0.1667, 0.5049], ["N", 0.1667, 0.6667, 0.4907], ["N", 0.3333, 1.0, 0.4907], ["N", 0.1667, 0.1667, 0.4907], ["N", 0.3333, 0.5, 0.4907], ["N", 0.5, 0.8333, 0.4907], ["N", 0.5, 0.3333, 0.4907], ["N", 0.6667, 0.6667, 0.4907], ["N", 0.8333, 1.0, 0.4907], ["N", 0.6667, 0.1667, 0.4907], ["N", 0.8333, 0.5, 0.4907], ["N", 0.0, 0.8333, 0.4907], ["N", 1.0, 0.3333, 0.4907], ["Ga", 0.1667, 0.6667, 0.4475], ["Ga", 0.3333, 1.0, 0.4475], ["Ga", 0.1667, 0.1667, 0.4475], ["Ga", 0.3333, 0.5, 0.4475], ["Ga", 0.5, 0.8333, 0.4475], ["Ga", 0.5, 0.3333, 0.4475], ["Ga", 0.6667, 0.6667, 0.4475], ["Ga", 0.8333, 1.0, 0.4475], ["Ga", 0.6667, 0.1667, 0.4475], ["Ga", 0.8333, 0.5, 0.4475], ["Ga", 0.0, 0.8333, 0.4475], ["Ga", 1.0, 0.3333, 0.4475], ["N", 0.0, 0.5, 0.4334], ["N", 0.1667, 0.8333, 0.4334], ["N", 0.0, 0.0, 0.4334], ["N", 0.1667, 0.3333, 0.4334], ["N", 0.3333, 0.6667, 0.4334], ["N", 0.3333, 0.1667, 0.4334], ["N", 0.5, 0.5, 0.4334], ["N", 0.6667, 0.8333, 0.4334], ["N", 0.5, 0.0, 0.4334], ["N", 0.6667, 0.3333, 0.4334], ["N", 0.8333, 0.6667, 0.4334], ["N", 0.8333, 0.1667, 0.4334], ["Ga", 0.0, 0.5, 0.3902], ["Ga", 0.1667, 0.8333, 0.3902], ["Ga", 0.0, 0.0, 0.3902], ["Ga", 0.1667, 0.3333, 0.3902], ["Ga", 0.3333, 0.6667, 0.3902], ["Ga", 0.3333, 0.1667, 0.3902], ["Ga", 0.5, 0.5, 0.3902], ["Ga", 0.6667, 0.8333, 0.3902], ["Ga", 0.5, 0.0, 0.3902], ["Ga", 0.6667, 0.3333, 0.3902], ["Ga", 0.8333, 0.6667, 0.3902], ["Ga", 0.8333, 0.1667, 0.3902], ["N", 0.1667, 0.6667, 0.376], ["N", 0.3333, 1.0, 0.376], ["N", 0.1667, 0.1667, 0.376], ["N", 0.3333, 0.5, 0.376], ["N", 0.5, 0.8333, 0.376], ["N", 0.5, 0.3333, 0.376], ["N", 0.6667, 0.6667, 0.376], ["N", 0.8333, 1.0, 0.376], ["N", 0.6667, 0.1667, 0.376], ["N", 0.8333, 0.5, 0.376], ["N", 0.0, 0.8333, 0.376], ["N", 1.0, 0.3333, 0.376], ["H", 0.3333, 1.0, 0.3535], ["H", 0.1667, 0.1667, 0.3535], ["H", 0.3333, 0.5, 0.3535], ["H", 0.5, 0.8333, 0.3535], ["H", 0.6667, 0.6667, 0.3535], ["H", 0.6667, 0.1667, 0.3535], ["H", 0.8333, 0.5, 0.3535], ["H", 0.0, 0.8333, 0.3535], ["H", 1.0, 0.3333, 0.3535], ["Ga", 0.9991, 0.491, 0.9984], ["Ga", 0.1664, 0.8293, 0.0058], ["Ga", 0.9989, 0.9986, 0.9994], ["Ga", 0.1641, 0.3261, 0.9976], ["Ga", 0.3361, 0.6695, 0.9995], ["Ga", 0.3293, 0.1632, 0.9986], ["Ga", 0.4993, 0.4944, 0.9997], ["Ga", 0.6631, 0.8292, 0.0002], ["Ga", 0.5036, 0.9994, 0.9998], ["Ga", 0.6663, 0.3287, 0.0024], ["Ga", 0.8278, 0.6579, 0.9988], ["Ga", 0.8332, 0.1637, 0.0005], ["N", 0.1637, 0.6608, 0.0138], ["N", 0.3337, 0.9979, 0.0134], ["N", 0.165, 0.163, 0.0143], ["N", 0.3312, 0.4974, 0.0119], ["N", 0.5005, 0.8337, 0.0153], ["N", 0.4961, 0.3259, 0.0145], ["N", 0.6648, 0.6628, 0.014], ["N", 0.8326, 0.9962, 0.0142], ["N", 0.6679, 0.1636, 0.0153], ["N", 0.8367, 0.4973, 0.0142], ["N", 0.997, 0.8284, 0.0126], ["N", 0.0014, 0.3283, 0.0143], ["Ga", 0.1661, 0.664, 0.0576], ["Ga", 0.3353, 0.0018, 0.0574], ["Ga", 0.1665, 0.1669, 0.0569], ["Ga", 0.3327, 0.4991, 0.0562], ["Ga", 0.5006, 0.8338, 0.0575], ["Ga", 0.4991, 0.3323, 0.0573], ["Ga", 0.6662, 0.6663, 0.057], ["Ga", 0.833, 0.9998, 0.0571], ["Ga", 0.6673, 0.1661, 0.0577], ["Ga", 0.8346, 0.5, 0.0571], ["Ga", 0.9978, 0.8328, 0.0573], ["Ga", 0.0005, 0.3324, 0.0569], ["N", 0.0, 0.5, 0.0715], ["N", 0.1667, 0.8333, 0.0715], ["N", 0.0, 0.0, 0.0715], ["N", 0.1667, 0.3333, 0.0715], ["N", 0.3333, 0.6667, 0.0715], ["N", 0.3333, 0.1667, 0.0715], ["N", 0.5, 0.5, 0.0715], ["N", 0.6667, 0.8333, 0.0715], ["N", 0.5, 0.0, 0.0715], ["N", 0.6667, 0.3333, 0.0715], ["N", 0.8333, 0.6667, 0.0715], ["N", 0.8333, 0.1667, 0.0715], ["Ga", 0.0, 0.5, 0.1147], ["Ga", 0.1667, 0.8333, 0.1147], ["Ga", 0.0, 0.0, 0.1147], ["Ga", 0.1667, 0.3333, 0.1147], ["Ga", 0.3333, 0.6667, 0.1147], ["Ga", 0.3333, 0.1667, 0.1147], ["Ga", 0.5, 0.5, 0.1147], ["Ga", 0.6667, 0.8333, 0.1147], ["Ga", 0.5, 0.0, 0.1147], ["Ga", 0.6667, 0.3333, 0.1147], ["Ga", 0.8333, 0.6667, 0.1147], ["Ga", 0.8333, 0.1667, 0.1147], ["N", 0.1667, 0.6667, 0.1288], ["N", 0.3333, 1.0, 0.1288], ["N", 0.1667, 0.1667, 0.1288], ["N", 0.3333, 0.5, 0.1288], ["N", 0.5, 0.8333, 0.1288], ["N", 0.5, 0.3333, 0.1288], ["N", 0.6667, 0.6667, 0.1288], ["N", 0.8333, 1.0, 0.1288], ["N", 0.6667, 0.1667, 0.1288], ["N", 0.8333, 0.5, 0.1288], ["N", 0.0, 0.8333, 0.1288], ["N", 1.0, 0.3333, 0.1288], ["Ga", 0.1667, 0.6667, 0.1721], ["Ga", 0.3333, 1.0, 0.1721], ["Ga", 0.1667, 0.1667, 0.1721], ["Ga", 0.3333, 0.5, 0.1721], ["Ga", 0.5, 0.8333, 0.1721], ["Ga", 0.5, 0.3333, 0.1721], ["Ga", 0.6667, 0.6667, 0.1721], ["Ga", 0.8333, 1.0, 0.1721], ["Ga", 0.6667, 0.1667, 0.1721], ["Ga", 0.8333, 0.5, 0.1721], ["Ga", 0.0, 0.8333, 0.1721], ["Ga", 1.0, 0.3333, 0.1721], ["N", 0.0, 0.5, 0.1862], ["N", 0.1667, 0.8333, 0.1862], ["N", 0.0, 0.0, 0.1862], ["N", 0.1667, 0.3333, 0.1862], ["N", 0.3333, 0.6667, 0.1862], ["N", 0.3333, 0.1667, 0.1862], ["N", 0.5, 0.5, 0.1862], ["N", 0.6667, 0.8333, 0.1862], ["N", 0.5, 0.0, 0.1862], ["N", 0.6667, 0.3333, 0.1862], ["N", 0.8333, 0.6667, 0.1862], ["N", 0.8333, 0.1667, 0.1862], ["Ga", 0.0, 0.5, 0.2294], ["Ga", 0.1667, 0.8333, 0.2294], ["Ga", 0.0, 0.0, 0.2294], ["Ga", 0.1667, 0.3333, 0.2294], ["Ga", 0.3333, 0.6667, 0.2294], ["Ga", 0.3333, 0.1667, 0.2294], ["Ga", 0.5, 0.5, 0.2294], ["Ga", 0.6667, 0.8333, 0.2294], ["Ga", 0.5, 0.0, 0.2294], ["Ga", 0.6667, 0.3333, 0.2294], ["Ga", 0.8333, 0.6667, 0.2294], ["Ga", 0.8333, 0.1667, 0.2294], ["N", 0.1667, 0.6667, 0.2435], ["N", 0.3333, 1.0, 0.2435], ["N", 0.1667, 0.1667, 0.2435], ["N", 0.3333, 0.5, 0.2435], ["N", 0.5, 0.8333, 0.2435], ["N", 0.5, 0.3333, 0.2435], ["N", 0.6667, 0.6667, 0.2435], ["N", 0.8333, 1.0, 0.2435], ["N", 0.6667, 0.1667, 0.2435], ["N", 0.8333, 0.5, 0.2435], ["N", 0.0, 0.8333, 0.2435], ["N", 1.0, 0.3333, 0.2435], ["H", 0.3333, 1.0, 0.2661], ["H", 0.1667, 0.1667, 0.2661], ["H", 0.3333, 0.5, 0.2661], ["H", 0.5, 0.8333, 0.2661], ["H", 0.6667, 0.6667, 0.2661], ["H", 0.6667, 0.1667, 0.2661], ["H", 0.8333, 0.5, 0.2661], ["H", 0.0, 0.8333, 0.2661], ["H", 1.0, 0.3333, 0.2661], ["O", 0.4803, 0.0013, 0.6589], ["Ti", 0.8496, 0.7984, 0.7537], ["O", 0.5268, 0.0263, 0.9596], ["O", 0.1738, 0.4605, 0.9058], ["O", 0.14, 0.7998, 0.8158], ["O", 0.8696, 0.8344, 0.7096], ["O", 0.0504, 0.8343, 0.7512], ["O", 0.6509, 0.4503, 0.7133], ["O", 0.9816, 0.4939, 0.747], ["O", 0.4801, 0.7327, 0.7145], ["O", 0.204, 0.3761, 0.6591], ["O", 0.5324, 0.9098, 0.7696], ["O", 0.2462, 0.7153, 0.757], ["Ti", 0.4677, 0.856, 0.9356], ["O", 0.2053, 0.0279, 0.8525], ["Ti", 0.2675, 0.9442, 0.8863], ["O", 0.7429, 0.0815, 0.8616], ["O", 0.6704, 0.8688, 0.6627], ["Ti", 0.3751, 0.1549, 0.793], ["O", 0.7873, 0.6097, 0.7606], ["O", 0.1183, 0.948, 0.9105], ["Ti", 0.1585, 0.1337, 0.9337], ["O", 0.9864, 0.1467, 0.9124], ["O", 0.511, 0.4627, 0.9604], ["Ti", 0.3241, 0.5074, 0.6821], ["Ti", 0.1366, 0.5242, 0.7673], ["Ti", 0.5235, 0.3597, 0.6862], ["O", 0.6751, 0.7743, 0.7565], ["O", 0.885, 0.6889, 0.6595], ["O", 0.799, 0.6201, 0.9592], ["O", 0.3852, 0.4195, 0.7122], ["Ti", 0.8673, 0.3672, 0.8224], ["Ti", 0.6052, 0.1215, 0.8451], ["O", 0.8958, 0.8038, 0.7991], ["Hf", 0.7649, 0.421, 0.7451], ["O", 0.7823, 0.4299, 0.7932], ["O", 0.3512, 0.5559, 0.7651], ["Ti", 0.9628, 0.7997, 0.891], ["O", 0.654, 0.9991, 0.9166], ["Ti", 0.8385, 0.9554, 0.686], ["O", 0.46, 0.6955, 0.9094], ["Ti", 0.6457, 0.1009, 0.7752], ["O", 0.35, 0.8814, 0.7056], ["Ti", 0.74, 0.4626, 0.8789], ["O", 0.9598, 0.003, 0.7597], ["O", 0.0687, 0.5186, 0.8051], ["Ti", 0.314, 0.5622, 0.8798], ["Ti", 0.6555, 0.4742, 0.9414], ["O", 0.6579, 0.5098, 0.8483], ["Ti", 0.1037, 0.6516, 0.8385], ["O", 0.9333, 0.8288, 0.8542], ["Ti", 0.2285, 0.2089, 0.86], ["O", 0.9754, 0.3531, 0.8516], ["O", 0.6515, 0.3331, 0.9085], ["Ti", 0.2177, 0.8341, 0.7357], ["O", 0.9239, 0.1181, 0.706], ["O", 0.375, 0.678, 0.6608], ["O", 0.9844, 0.9966, 0.9586], ["O", 0.0231, 0.4634, 0.9592], ["Hf", 0.8176, 0.9803, 0.9348], ["O", 0.1134, 0.3435, 0.7619], ["O", 0.7586, 0.1857, 0.8102], ["O", 0.3462, 0.1798, 0.6598], ["Ti", 0.0227, 0.5074, 0.6993], ["Ti", 0.0376, 0.3502, 0.9329], ["O", 0.6201, 0.2269, 0.7556], ["Ti", 0.484, 0.4741, 0.835], ["O", 0.8741, 0.2913, 0.908], ["O", 0.8324, 0.1646, 0.9592], ["O", 0.7965, 0.1795, 0.658], ["O", 0.17, 0.1926, 0.7344], ["O", 0.712, 0.3092, 0.8524], ["Ti", 0.9745, 0.1649, 0.7442], ["O", 0.4915, 0.4861, 0.6615], ["O", 0.1451, 0.2889, 0.9569], ["Ti", 0.3057, 0.3742, 0.7486], ["O", 0.2625, 0.2147, 0.8995], ["Ti", 0.9191, 0.196, 0.8736], ["O", 0.3467, 0.8848, 0.9141], ["O", 0.6392, 0.0233, 0.7036], ["O", 0.8029, 0.8321, 0.9045], ["O", 0.3963, 0.2998, 0.7694], ["Ti", 0.4965, 0.7418, 0.7542], ["Hf", 0.6901, 0.1903, 0.9324], ["O", 0.1723, 0.8812, 0.6581], ["O", 0.1802, 0.5014, 0.7078], ["O", 0.0624, 0.6963, 0.706], ["Ti", 0.0134, 0.8112, 0.6831], ["O", 0.0488, 0.1557, 0.8546], ["Ti", 0.0658, 0.9112, 0.8222], ["O", 0.9696, 0.9713, 0.6601], ["O", 0.3526, 0.7319, 0.962], ["O", 0.814, 0.1468, 0.7581], ["O", 0.1831, 0.9809, 0.7089], ["O", 0.6747, 0.3258, 0.962], ["Ti", 0.6892, 0.1978, 0.6844], ["O", 0.6465, 0.3267, 0.66], ["O", 0.6587, 0.8429, 0.9602], ["O", 0.1289, 0.7757, 0.8741], ["Ti", 0.6133, 0.6953, 0.8942], ["O", 0.5246, 0.6446, 0.8593], ["O", 0.1741, 0.0634, 0.796], ["Ti", 0.3394, 0.0373, 0.6829], ["O", 0.8782, 0.6102, 0.8983], ["O", 0.3889, 0.2769, 0.8289], ["Hf", 0.7722, 0.5967, 0.8075], ["O", 0.4928, 0.1786, 0.7018], ["O", 0.6179, 0.5399, 0.9039], ["Ti", 0.1489, 0.0306, 0.7506], ["O", 0.5716, 0.5563, 0.8021], ["O", 0.3115, 0.0157, 0.7597], ["O", 0.4554, 0.0511, 0.8687], ["O", 0.2829, 0.1373, 0.959], ["O", 0.0133, 0.5028, 0.6608], ["O", 0.9071, 0.5585, 0.8411], ["O", 0.3065, 0.416, 0.8573], ["Ti", 0.5015, 0.8675, 0.6869], ["O", 0.5019, 0.1043, 0.8084], ["O", 0.8263, 0.3482, 0.7067], ["O", 0.2545, 0.6441, 0.8547]]}, "definitions": "The barrier for holes is the channel's valence edge less the insulator's, and that for electrons is the insulator's conduction edge less the channel's. By our own rule, the glass's valence edge passes over one filled level for every 20 anions, which in oxides usually puts it 0.2 to 0.7 eV under the highest, and with nitrogen can put it further. Its conduction edge passes over up to as many empty levels that are spread over fewer than ten atoms.", "run_times": ["r²SCAN and HSE06 on the channel's crystal (4 atoms): 11 s on 16 vCPUs (Intel Xeon).", "melt, quench and vibrations of the glass with PET-MAD, 6 runs (102 atoms): 2,514 to 2,715 s each on 4 vCPUs (AMD EPYC).", "r²SCAN relaxation of the glass in the DFT code, 6 runs (102 atoms): 183 to 696 s each on 16 vCPUs (AMD EPYC, Intel Xeon).", "levels of the glass in the DFT code, once with HSE06 and twice with dielectric-dependent PBE0, 6 runs (102 atoms): 294 to 531 s each on 16 vCPUs (AMD EPYC, Intel Xeon).", "melt and quench of the insulator on the channel with PET-MAD, 10 runs (288 atoms): 670 to 1,831 s each on 16 vCPUs (AMD EPYC, Intel Xeon).", "r²SCAN relaxation of the stack in the DFT code, 10 runs (378 atoms): 423 to 1,673 s each on 16 vCPUs (Intel Xeon)."]}